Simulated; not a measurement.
{"formula": "Pb7Br2F12", "space_group": "P-6", "property": "piezoelectric response", "method": {"name": "r²SCAN, from the Berry phases and stresses of strained cells, the Born charges and the vibrations at Γ, at 0 K", "program": "dft", "known_error": "In our tests of r²SCAN on three crystals like wurtzite, d₃₃ was 2 to 20% from the measured one, and a soft crystal's coefficients, or those whose electrons' and atoms' parts largely cancel, can be much further off."}, "notes": ["The values leave out spin–orbit coupling.", "The remaining notes are on the crystal's structure and ground state.", "Without spin–orbit coupling, the gap in r²SCAN of a halide of Tl or Pb is typically about 10% too narrow.", "With spin–orbit coupling a gap in r²SCAN is usually too narrow, so it needn't be nearer the real one than the gap without."], "structure": {"cell": {"a": 10.349, "c": 4.011}, "sites": [["Pb", "1a", 0, 0, 0], ["Pb", "3j", 0.4099, 0.0993, 0], ["Pb", "3k", 0.1062, 0.7133, 0.5], ["Br", "1c", "1/3", "2/3", 0], ["Br", "1f", "2/3", "1/3", 0.5], ["F", "3j", 0.1165, 0.276, 0], ["F", "3j", 0.4337, 0.3852, 0], ["F", "3k", 0.0402, 0.4247, 0.5], ["F", "3k", 0.2049, 0.1267, 0.5]], "relaxed_in": "r²SCAN", "starting_structure": "a measured one from the Crystallography Open Database"}, "values": {"largest_longitudinal_e_C_per_m2": null, "largest_longitudinal_d_pC_per_N": null, "largest_shear_d_pC_per_N": null, "size_of_hydrostatic_d_pC_per_N": null, "largest_longitudinal_g_mV_m_per_N": null, "largest_thickness_coupling_k2_percent": null, "largest_shear_thickness_coupling_k2_percent": null, "largest_clamped_film_e31f_C_per_m2": null, "largest_harvesting_figure_GPa": null, "e_C_per_m2": null, "d_pC_per_N": null}, "ground_state": {"method": "r²SCAN", "program": "dft", "energy_above_hull_meV_per_atom": 0, "magnetic_order": "none"}, "notes_on_the_results": {"notes": ["No reliable coefficients were found. A vibration at Γ is imaginary, at 48i cm⁻¹, so in r²SCAN the crystal would distort, unless zero-point motion or heat holds it. The response to a strain is given only at a minimum. That vibration's kinetic energy is 76% Pb and 23% F. Moving the atoms along the vibration at 48i cm⁻¹ would lower the space group to P3."]}, "run_times": {"this_property": ["r²SCAN DFPT Γ-point phonons, permittivity and Born charges with their ground state (21 atoms, 54 k-points, further k-points of its own for the field's response): 79 s on 16 vCPUs (AMD EPYC)."]}}